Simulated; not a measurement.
{"formula": "NiRuGe", "space_group": "Cm", "property": "plasma frequency and Fermi velocity", "method": {"name": "r²SCAN", "program": "The DFT code and BoltzTraP2 26.3.1", "known_error": "In our tests on 28 metals, its plasma frequencies missed the measured ones by 13% in the median and were mostly too high, most of all in the magnets Fe and FeSn, at 1.7 and 2.6 times the measured."}, "notes": ["BoltzTraP2 interpolated the bands from 808 irreducible k-points. The sums over the Fermi surface are at 300 K, without spin–orbit coupling. The plasma frequency is Drude's, unscreened. All electrons are taken to have one mean free path λ, which isn't calculated. Correlations that make electrons heavier are left out."], "values": {"plasma_frequency_eV": 3.59, "rms_fermi_velocity_1e5_m_per_s": 3.13, "resistivity_times_mean_free_path_1e-16_ohm_m2": 13.1, "lowest_plasma_frequency_eV": 2.72, "highest_plasma_frequency_eV": 4.09, "resistivity_times_mean_free_path_along_best_axis_1e-16_ohm_m2": 9.9, "resistivity_times_mean_free_path_along_worst_axis_1e-16_ohm_m2": 20.3}, "structure": {"cell": {"a": 7.813, "b": 3.848, "c": 5.159, "beta": 99.07}, "sites": [["Ni", "2a", 0, 0, 0], ["Ni", "2a", 0.3192, 0, 0.1571], ["Ru", "2a", 0.3625, 0, 0.6746], ["Ru", "2a", 0.6434, 0, 0.3679], ["Ge", "2a", 0.6801, 0, 0.8831], ["Ge", "2a", 0.9717, 0, 0.4552]], "relaxed_in": "r²SCAN", "starting_structure": "a calculated one from the Alexandria database"}, "ground_state": {"method": "r²SCAN", "program": "dft", "energy_above_hull_meV_per_atom": 88, "magnetic_order": "none"}, "notes_on_the_results": {"notes": ["The plasma frequency is 4.09 eV at 3° from a, 3.80 along b and 2.72 at 3° from the normal to the ab plane, with a root mean square of 3.59. On their own k-mesh, these sums have 0.64 states per eV and atom at the Fermi level.", "The resistivity times λ is 9.90 × 10⁻¹⁶ Ω m² at 2° from a, 12.7 along b and 20.3 at 2° from the normal to the ab plane, with a harmonic mean of 13.1."]}, "run_times": {"this_property": ["r²SCAN single point with band energies (6 atoms, 576 k-points, bands at 262 k-points): 44 s on 4 vCPUs (Intel Xeon).", "r²SCAN single point with band energies, 2 runs (6 atoms, 576 k-points): 27 s (bands at 320 k-points) and 41 s (bands at 808 k-points) on 16 vCPUs (Intel Xeon).", "BoltzTraP2, band interpolation and Boltzmann transport, 2 runs (6 atoms, 5 bands): 4 s (262 irreducible k-points) and 6 s (808 irreducible k-points) on 4 vCPUs (AMD EPYC).", "Together these used 22 vCPU-minutes."]}}